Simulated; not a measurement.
{"formula": "BaSr3Bi2O", "space_group": "I4mm", "property": "lattice thermal conductivity", "of": {"temperature_K": 300}, "method": {"name": "the phonons' Boltzmann equation with three-phonon, four-phonon and isotope scattering, and wave-like tunnelling between branches, on forces from r²SCAN+rVV10", "program": "The DFT code, phono3py 4.13 and FourPhonon 1.3, with our own scripts for the force constants", "known_error": "In our test of r²SCAN near 300 K on 44 crystals that are bonded in three dimensions, it lay typically 13% above single crystals' measured values and 50% above polycrystals', and one in ten was off by a factor of 2."}, "notes": ["The crystal is taken as perfectly ordered, and any mixing of its elements on one kind of site, as in a solid solution, would usually lower the conductivity, and greatly if their masses differ widely.", "The conductivity is a mean over directions, for the perfect lattice as it is at 0 K, whether or not that survives to this temperature.", "The force constants were fitted to the forces in 148 randomly displaced supercells, with Born charges found by perturbation theory with r²SCAN.", "The strongest bonds set the cubic forces' share, which says little of a loosely held atom.", "The carriers' medians are weighted by the heat that each mode carries, and that of the free path needn't be the product of the other two. These medians follow whichever modes still carry the heat, so more scattering can raise them.", "The carriers' speed along a direction is only its part that way, and the figures that name no direction are of the mean.", "Branches are counted from the lowest at each wavevector.", "The phonons' mesh has 1,350 wavevectors, and a listed mode's share of the heat is that of all its equivalent wavevectors together. The modes nearest Γ also stand for the longer waves that the mesh misses, so their shares, and those of the lowest frequencies, depend on the mesh.", "Tunnelling between branches is in the conductivity, and is left out of the shares of the heat and of the medians.", "An element's sites are numbered in the order in which the structure lists them.", "Wavevectors q are in the reciprocal axes of the conventional cell.", "The vibrations are calculated without spin–orbit coupling, which can shift them with such heavy atoms.", "The remaining notes are on the crystal's structure and ground state.", "The ground state's two gaps alone don't show whether spin–orbit coupling has inverted the bands.", "Without spin–orbit coupling, the gap in r²SCAN+rVV10 of a compound of Pb, Bi or Po can be far wider than the real one, as it is in PbTe and Bi₂Te₃.", "With spin–orbit coupling a gap in r²SCAN+rVV10 is usually too narrow, unless the bands are inverted, so it needn't be nearer the real one than the gap without."], "structure": {"cell": {"a": 5.041, "c": 17.966}, "sites": [["Ba", "2a", 0, 0, 0], ["Sr", "2a", 0, 0, 0.3346], ["Sr", "4b", 0, 0.5, 0.1768], ["Bi", "2a", 0, 0, 0.5391], ["Bi", "2a", 0, 0, 0.8094], ["O", "2a", 0, 0, 0.1913]], "relaxed_in": "r²SCAN+rVV10", "starting_structure": "a calculated one, made by putting other elements into a structure from the Materials Project or the Crystallography Open Database and relaxing it with the learned potential PET-OMat"}, "values": {"conductivity_W_per_m_K": 2.6, "conductivity_by_axis_W_per_m_K": {"a": 3.2, "b": 3.2, "c": 1.2}, "isotopically_pure_conductivity_W_per_m_K": 2.6, "conductivity_in_100_nm_grains_W_per_m_K": 1.8, "conductivity_by_axis_within_one_100_nm_grain_W_per_m_K": {"a": 2.4, "b": 2.4, "c": 0.65}, "frequency_below_which_heat_is_carried_in_100_nm_grains_cm-1": {"50%": 50, "90%": 136}, "percent_of_heat_by_the_lowest_three_branches_in_100_nm_grains": 57, "lattice_thermal_diffusivity_mm2_per_s": 2.1, "isochoric_heat_capacity_MJ_per_m3_K": 1.22, "heat_carriers": {"median_free_path_nm": 23, "median_speed_km_per_s": 1.7, "median_lifetime_ps": 13, "percent_of_heat_capacity_that_carries_half_the_heat": 2.2}, "heat_carriers_along_the_best_direction": {"median_speed_km_per_s": 1.4, "median_lifetime_ps": 12, "percent_of_heat_capacity_that_carries_half_the_heat": 1.7}, "heat_carriers_along_the_worst_direction": {"median_speed_km_per_s": 1.4, "median_lifetime_ps": 34, "percent_of_heat_capacity_that_carries_half_the_heat": 0.16}, "frequency_below_which_heat_is_carried_cm-1": {"50%": 41, "90%": 114}, "percent_of_heat_by_frequency_cm-1": {"0 to 20": 20, "20 to 40": 29, "40 to 60": 22, "60 to 80": 10, "80 to 100": 5, "100 to 120": 5, "120 to 140": 2, "140 to 160": 1, "160 to 180": 1, "over 180": 4}, "percent_of_heat_by_branch": {"1": 24, "2": 23, "3": 21, "4": 3, "5": 6, "6": 2, "7 to 21": 21}, "modes_that_carry_the_most_heat": [{"branch": 1, "at": "q = (1/15, 0, 0)", "equivalent_wavevectors": 4, "frequency_cm-1": 8, "speed_km_per_s": 1.9, "lifetime_ps": 310, "percent_of_heat": 3.9}, {"branch": 3, "at": "q = (1/15, 0, 1/3)", "equivalent_wavevectors": 8, "frequency_cm-1": 24, "speed_km_per_s": 3.0, "lifetime_ps": 38, "percent_of_heat": 2.6}, {"branch": 3, "at": "q = (1/15, 0, 0)", "equivalent_wavevectors": 4, "frequency_cm-1": 16, "speed_km_per_s": 3.5, "lifetime_ps": 53, "percent_of_heat": 2.2}, {"branch": 3, "at": "q = (2/15, 1/15, 1/3)", "equivalent_wavevectors": 16, "frequency_cm-1": 39, "speed_km_per_s": 3.0, "lifetime_ps": 21, "percent_of_heat": 1.9}, {"branch": 3, "at": "q = (1/15, 1/15, 1/3)", "equivalent_wavevectors": 8, "frequency_cm-1": 29, "speed_km_per_s": 3.1, "lifetime_ps": 28, "percent_of_heat": 1.8}, {"branch": 2, "at": "q = (1/15, 0, 1/3)", "equivalent_wavevectors": 8, "frequency_cm-1": 16, "speed_km_per_s": 2.1, "lifetime_ps": 53, "percent_of_heat": 1.8}, {"branch": 1, "at": "q = (0, 0, 1/3)", "equivalent_wavevectors": 2, "frequency_cm-1": 11, "speed_km_per_s": 1.7, "lifetime_ps": 190, "percent_of_heat": 1.5}, {"branch": 2, "at": "q = (0, 0, 1/3)", "equivalent_wavevectors": 2, "frequency_cm-1": 11, "speed_km_per_s": 1.7, "lifetime_ps": 190, "percent_of_heat": 1.5}], "heat_capacity_weighted_anharmonic_linewidth_percent_of_frequency": 2.5, "cubic_forces_at_classical_thermal_displacements_percent_of_harmonic": 17, "four_phonon_percent_of_heat_carrying_phonons_scattering": 9, "tunnelling_percent_of_conductivity": 4}, "ground_state": {"method": "r²SCAN+rVV10", "program": "dft", "energy_above_hull_meV_per_atom": 0, "magnetic_order": "none"}, "notes_on_the_results": {"notes": ["The conductivity would be 11% higher without four-phonon scattering, and 2% lower in the relaxation-time approximation.", "Our own correction for the longest sound waves, which phono3py's mesh samples poorly, gives 9% of the conductivity.", "The grains' walls are taken to scatter every phonon. The conductivity in grains includes 0.10 W/(m K) of tunnelling, which was calculated again with the walls' scattering added to the modes' widths. The values by axis within one grain include tunnelling.", "Tunnelling isn't calculated again for the mean values without four-phonon scattering and with one isotope of each element, but is held at 0.10 W/(m K).", "By the fitted force constants, the lowest optical mode at Γ is 50 cm⁻¹, moving the atoms mostly perpendicular to c, with 68% of its kinetic energy on Bi (39% on Bi2 and 29% on Bi1) and 24% on Ba; and the lowest mode of the waves that double the cell, at the zone-boundary point q = (0, 0, 1), is 25 cm⁻¹, moving the atoms mostly perpendicular to c, with 56% of its kinetic energy on Bi (29% on Bi2 and 27% on Bi1), 29% on Sr (23% on Sr2) and 14% on Ba. Under 40 cm⁻¹ the fit can be off by tens of cm⁻¹, and can hide a weak instability. A mode can be low because its atoms are heavy, so these shares needn't show which atom is held most loosely.", "A separate calculation of its harmonic spectrum, by frozen waves, found no imaginary mode at its own wavevectors."]}, "run_times": {"this_property": ["Drawing of randomly displaced supercells: 1 s on 4 vCPUs (AMD EPYC).", "r²SCAN+rVV10 single point, 120 runs: from 7 s (28 atoms, 2×2×2 k-mesh) to 20 s (35 atoms, 2×2×2 k-mesh) on 16 vCPUs (AMD EPYC), summing to 23 min.", "r²SCAN+rVV10 single point, 32 runs (21 atoms, 12 k-points): 22 to 26 s each on 4 vCPUs (AMD EPYC), summing to 13 min.", "r²SCAN DFPT permittivity and Born charges with their ground state (7 atoms, 100 k-points, 1,600-point k-mesh for the density and further k-points of its own for the field's response): 66 s on 16 vCPUs (Intel Xeon 6975P-C).", "phono3py and FourPhonon, phonon Boltzmann transport with three-phonon scattering and randomly sampled four-phonon processes, after a fit of force constants to given forces (7 atoms, 1,350 three-phonon q-points): 3.1 min on 16 vCPUs (Intel Xeon).", "Together these used 8.1 vCPU-hours."]}}